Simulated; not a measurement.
{"film": "amorphous In–Zn oxide (In:Zn = 1:2)", "defect": "one H in an oxygen vacancy", "method": "Plane-wave PAW DFT in VASP 6.6.1, with the potentials In_d, Ga_d_GW, Zn, O and H, at 450 eV, in a periodic amorphous cell of about 72 metal atoms, made self-consistent at the one k-point (¼, ¼, ¼). Each run begins with a rough one in PBEsol, which in a charged cell gives a BRMIX warning, as it starts from neutral atoms. Every run is a single point at a structure that r²SCAN relaxed in our DFT code, in a cell that a learned potential had quenched. A defect's structure is a minimum from a search about one site. It needn't be the lowest there, nor its charge the stable one. The cell has one defect for about 100 O, and a uniform background cancels any charge. Its O are matched to the perfect film's by the least movement, which also names any vacant site, and a distance from the defect is from the nearest of that site and its H. r²SCAN and LAK are meta-GGAs, and HSE06 is a screened hybrid. A quadrupole coupling, as NMR sees it, is C_Q = eQV_zz/h, where V_zz is the largest principal value in size of the electric field gradient at the nucleus, with the atoms at rest and no spin. η is that tensor's asymmetry, from 0 to 1, and near 1 the sign of C_Q means little. Q is 2.85783 for ²H, −25.58 for ¹⁷O, 772 for ¹¹⁵In, 107 for ⁷¹Ga and 122 for ⁶⁷Zn, in mb (Pyykkö, Mol. Phys. 116, 1328, 2018), the last good to 8%. The cores are frozen, so their polarisation is left out. The atoms described are any H, any hydroxyl's O, the nearest metal to any H on metal and, where electrons are trapped, the nearby metal or pair of metals whose spheres gain most s electrons in r²SCAN. Beside an H, those must also match the metals that hold the electrons in our DFT code. If that leaves no O or no metal, the most changed one is added, which is that within 4 Å whose 1s level the defect moves most, up or down. In, Ga and Zn count as bonded to O within 2.65, 2.35 and 2.5 Å, and to H within 2.45, 2.2 and 2.25, and H to O within 1.3.", "film's_making": "The film is modelled by 7 cubic, periodic and stoichiometric cells of 156 atoms, with no surface and no hydrogen of their own. A learned potential cooled each from a melt, at 10 K/ps from 1,900 to 700 K, at no pressure. 1 more of this film's cells was dropped for beginning to crystallise. r²SCAN relaxed the cells to zero pressure, though a cube keeps a shear stress of about 1 GPa, and aged them: it put a vacancy (neutral, and +2) or a proton at each O, or a hydride beside each metal atom, relaxed, undid that and relaxed again, and kept any form that was over 0.04 eV lower with no O–O or metal–metal bond. A wider search can still find lower ones. A sputtered or ALD film isn't made so, and its structure may differ.", "known_errors": "Against PySCF's r²SCAN with all electrons in 11 small molecules, the gradients at In, Ga and Zn were on average 10 to 12% too small with the usual potentials, and 2 to 4% with semicore ones, which free the next s and p shells. With either they were about 4% too small at O, and 3% too large at H. In four cells of amorphous InGaZnO₄, semicore potentials raised In's by 10%, Ga's by 9% and Zn's by 4%. No value here is corrected for that. In five defects' cells with the usual potentials, a cutoff of 600 eV or four k-points moved an element's in r²SCAN by under 1% on average. No larger cell was tried, and no second code has repeated a film.", "lab_check": "Against seven measured couplings of Zn, Ga and O in crystalline oxides and hydroxides, r²SCAN's median miss was 20%, which misses our bar of 15%, LAK's 20% and HSE06's 18%. r²SCAN's were 20 to 26% too small at three Ga, 43% at the one Zn, and up to 17% too large at three O. With semicore potentials, which we tried afterwards, its median miss was 18%. We found none at In or H, or in a film.", "series": "Quadrupole couplings: single H atoms in oxygen vacancies in amorphous In–Zn oxide (In:Zn = 1:2)", "cell": {"name": "cell 4, site 141", "atoms_with_no_defect": "In24 Zn48 O84", "side_Å": 12.48, "film's_density_g/cm³": 6.17}, "charge": "−1", "hydrogen_is": "H on metal", "metals_about_the_vacant_site_in_the_perfect_film": "InZn3", "atoms_within_4_Å_of_the_defect_or_described_below,_by_their_numbers_in_this_cell,_xyz_in_Å": "the vacant site: 0.49 0.55 2.76; H 155: 0.00 0.00 0.00; Zn 45: -0.03 0.59 4.13; Zn 54: 1.86 1.43 2.65; Zn 59: 1.72 0.32 -0.37; In 4: -0.09 -1.47 1.14; Zn 25: -0.59 2.07 2.31; In 12: -2.11 0.90 -0.37; O 89: -1.99 -0.39 1.34; O 149: 0.88 1.24 -1.92; O 94: 1.97 -1.50 0.41; O 76: 0.05 -2.00 3.14; O 112: 3.02 -0.18 2.87; Zn 47: 0.29 -0.43 -2.82; O 84: -1.27 2.50 0.63; O 146: -2.14 -0.58 -1.84; In 18: 2.06 -1.43 4.19; O 143: 2.22 1.86 0.79; O 99: 0.27 -2.18 -1.96; O 74: -2.14 1.65 3.57; O 123: 0.70 -0.62 5.56; O 104: -0.16 1.94 5.59; O 103: 2.32 3.10 3.76; O 126: -1.45 -2.95 0.39; Zn 24: -1.72 -2.41 -1.49; Zn 33: 0.53 3.50 4.56; Zn 62: -1.74 -2.01 3.98; O 92: -0.75 3.98 3.08; Zn 71: 1.81 -3.12 -0.73; Zn 43: 1.53 3.33 -0.36; O 79: 3.56 0.36 -1.30; O 150: -2.28 2.09 -2.26; Zn 60: -3.08 -2.16 1.14; O 90: -2.14 -0.73 5.42; Zn 49: -2.08 1.51 5.67", "about_this_form": ["Its H is bonded as at charge +1, and metals nearby trap the two further electrons. Except in Ga-rich films with no In, such forms nearly always lie over their site's form at +1 in HSE06, even with the Fermi level at the conduction edge."], "nuclei": [{"nucleus": "²H of atom 155", "is": "an H on metal", "neighbours_(and_how_many_O_each_metal_has)": "Zn at 1.78 Å (4 O), In at 1.86 Å (4 O), In at 2.33 Å (5 O); nearest O at 2.43 and 2.45 Å", "C_Q_MHz": {"r²SCAN": -0.04, "LAK": -0.041, "HSE06": -0.041}, "η": {"r²SCAN": 0.53, "LAK": 0.54, "HSE06": 0.53}}, {"nucleus": "¹⁷O of atom 94", "is": "the most changed O within 4 Å", "neighbours_(and_how_many_O_each_metal_has)": "Zn at 1.96 Å (4 O), Zn at 1.99 Å (4 O), Zn at 1.99 Å (5 O), In at 2.19 Å (4 O)", "from_the_defect_Å": 2.51, "in_the_perfect_film": "Zn at 1.94 Å (4 O), Zn at 2.05 Å (4 O), Zn at 2.07 Å (5 O), In at 2.10 Å (5 O)", "moved_from_there_Å": 0.31, "in_the_perfect_film_in_r²SCAN": {"C_Q_MHz": -3.26, "η": 0.78}, "C_Q_MHz": {"r²SCAN": -2.49, "LAK": -2.38, "HSE06": -2.65}, "η": {"r²SCAN": 0.53, "LAK": 0.51, "HSE06": 0.52}}, {"nucleus": "⁶⁷Zn of atom 59", "is": "the nearest metal to an H on metal", "neighbours": "O at 1.99, 1.99, 1.99 and 2.07 Å; H at 1.78 Å; nearest metal Zn at 2.93 Å", "from_the_defect_Å": 1.78, "in_the_perfect_film": "O at 1.94, 1.94, 1.98 and 2.02 Å; nearest metal Zn at 2.97 Å", "moved_from_there_Å": 0.14, "in_the_perfect_film_in_r²SCAN": {"C_Q_MHz": 14.7, "η": 0.54}, "C_Q_MHz": {"r²SCAN": -11.5, "LAK": -11.7, "HSE06": -12.0}, "η": {"r²SCAN": 0.82, "LAK": 0.87, "HSE06": 0.83}}, {"nucleus": "⁶⁷Zn of atom 45", "is": "a metal with a share of the trapped electrons", "neighbours": "O at 1.99, 2.00 and 2.44 Å; nearest metal Zn at 2.41 Å", "from_the_defect_Å": 1.46, "in_the_perfect_film": "O at 1.93, 2.03, 2.07, 2.12 and 2.31 Å; nearest metal Zn at 2.54 Å", "moved_from_there_Å": 0.66, "s_electrons_gained_in_r²SCAN": 0.11, "in_the_perfect_film_in_r²SCAN": {"C_Q_MHz": -16.8, "η": 0.15}, "C_Q_MHz": {"r²SCAN": 31.1, "LAK": 31.7, "HSE06": 31.8}, "η": {"r²SCAN": 0.67, "LAK": 0.7, "HSE06": 0.72}}, {"nucleus": "⁶⁷Zn of atom 25", "is": "a metal with a share of the trapped electrons", "neighbours": "O at 1.87, 2.04 and 2.07 Å; nearest metal Zn at 2.41 Å", "from_the_defect_Å": 1.91, "in_the_perfect_film": "O at 1.89, 1.93, 2.07, 2.12 and 2.40 Å; nearest metal Zn at 2.82 Å", "moved_from_there_Å": 0.27, "s_electrons_gained_in_r²SCAN": 0.07, "in_the_perfect_film_in_r²SCAN": {"C_Q_MHz": -28.7, "η": 0.5}, "C_Q_MHz": {"r²SCAN": -24.2, "LAK": -24.9, "HSE06": -25.5}, "η": {"r²SCAN": 0.63, "LAK": 0.64, "HSE06": 0.62}}], "other_atoms_within_4_Å": {"columns": "the atom (and its neighbours), its distance from the defect in Å, C_Q in MHz in the perfect film in r²SCAN, the same here in r²SCAN, LAK and HSE06, and η here in r²SCAN", "rows": ["Zn 54 (3 O, was 4 O) 1.63 -10.1 10.0 10.0 10.3 0.69", "In 4 (4 O and 1 H, was 5 O) 1.86 187 230 228 241 0.78", "In 12 (5 O and 1 H, was 6 O) 2.33 331 297 296 314 0.77", "O 89 (In3Zn) 2.43 4.54 -1.59 -1.46 1.70 0.93", "O 149 (In2Zn2) 2.45 -2.46 2.80 2.66 2.88 0.71", "O 76 (In2Zn2) 2.61 2.08 1.84 1.76 1.94 0.77", "O 112 (InZn3) 2.64 3.51 3.19 2.99 3.38 0.59", "Zn 47 (4 O, was 5 O) 2.87 -17.0 -18.4 -18.8 -19.2 0.65", "O 84 (InZn2) 2.87 2.93 4.45 4.12 4.70 0.18", "O 146 (In2Zn, was In2Zn2) 2.88 3.82 3.82 3.52 4.08 0.27", "In 18 (5 O) 2.90 -149 178 177 190 0.28", "O 143 (InZn3) 2.93 -1.68 1.28 1.19 1.33 0.29", "O 99 (InZn3) 2.94 1.00 -1.07 -1.07 -1.14 0.80", "O 74 (In2Zn3) 2.96 2.63 -1.34 -1.28 -1.35 0.85", "O 123 (In2Zn2) 3.04 -3.95 -3.89 -3.68 -4.08 0.22", "O 104 (InZn3) 3.21 2.82 2.54 2.42 2.63 0.61", "O 103 (InZn3) 3.30 -1.81 -1.90 -1.79 -2.05 0.45", "O 126 (InZn3) 3.31 -2.33 -1.75 -1.63 -1.88 0.36", "Zn 24 (4 O) 3.31 23.6 22.0 22.5 22.3 0.27", "Zn 33 (4 O) 3.45 -10.2 -11.1 -11.2 -11.5 0.44", "Zn 62 (4 O) 3.60 -14.1 13.5 13.9 13.8 0.55", "O 92 (In2Zn2) 3.66 2.35 2.53 2.42 2.70 0.71", "Zn 71 (5 O) 3.68 11.3 17.1 17.5 17.3 0.64", "Zn 43 (4 O) 3.68 19.8 -16.9 -17.3 -17.5 0.97", "O 79 (In2Zn2) 3.81 -2.21 -2.49 -2.41 -2.55 0.38", "O 150 (In4) 3.83 -0.48 -0.79 -0.77 -0.81 0.41", "Zn 60 (4 O) 3.93 24.5 29.3 29.8 29.9 0.48", "O 90 (InZn3) 3.95 2.25 1.59 1.46 1.70 0.44", "Zn 49 (5 O, was 4 O) 3.99 -24.6 -21.1 -21.5 -21.9 0.37"]}, "run_times": ["r²SCAN ground state, with core levels and field gradients, in VASP, 2 runs (156 atoms): 495 to 675 s each on 16 vCPUs (AMD EPYC).", "LAK ground state, with core levels and field gradients, in VASP (156 atoms): 674 s on 16 vCPUs (Intel Xeon).", "HSE06 ground state, with core levels and field gradients, in VASP (156 atoms): 1,477 s on 16 vCPUs (Intel Xeon)."]}